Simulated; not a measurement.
{"formula": "Li3SrP2", "space_group": "C2/m", "property": "band gap", "method": {"name": "HSE06, without phonons or spin–orbit coupling, but for the values that name the coupling", "program": "dft", "known_error": "In our tests on 27 semiconductors to which it gave under 1 eV, HSE06 missed the measured gap by 0.2 eV on average."}, "notes": ["HSE06's band edges were sought on its k-mesh, at points where the ground state's bands lie at or near their edges, and where its own levels pointed to a narrower gap. So a place that symmetry doesn't fix is usually taken from those bands, and is only rough.", "Coordinates of k are in the reciprocal axes of the conventional cell."], "values": {"band_gap_eV": 0.88, "gap_type": "indirect", "valence_top_at": "zone-boundary point k = (1, 0, −0.5)", "conduction_bottom_at": "zone-boundary point k = (0.5, 0.5, −0.5)", "least_direct_gap_eV": 1.37, "least_direct_gap_at": "near k = (0.6, 0, −0.53)", "band_gap_with_spin_orbit_eV": 0.88}, "structure": {"cell": {"a": 15.088, "b": 4.236, "c": 7.612, "beta": 115.45}, "sites": [["Li", "4i", 0.0314, 0, 0.3514], ["Li", "4i", 0.3171, 0, 0.5485], ["Li", "4i", 0.3929, 0, 0.2949], ["Sr", "4i", 0.1496, 0, 0.0766], ["P", "4i", 0.1811, 0, 0.6738], ["P", "4i", 0.4841, 0, 0.8414]], "relaxed_in": "r²SCAN", "starting_structure": "a calculated one from the Alexandria database"}, "ground_state": {"method": "r²SCAN", "program": "dft", "energy_above_hull_meV_per_atom": 11, "band_gap_eV": 0.57, "magnetic_order": "none"}, "notes_on_the_results": {"notes": ["Spin–orbit coupling doesn't change the gap in r²SCAN on this structure, and so is taken not to change HSE06's."]}, "run_times": {"this_property": ["HSE06 single point with band energies (12 atoms, 80 k-points, bands at 7 k-points): 20 s on 16 vCPUs (AMD EPYC).", "r²SCAN+SOC single point with band energies (12 atoms, 80 k-points, with a search for the band edges over many further k-points): 9 s on 16 vCPUs (AMD EPYC).", "Together these used 7.7 vCPU-minutes.", "Of these, the runs added for a study of the band edges with spin–orbit coupling (methods run: r²SCAN+SOC) used 2.4 vCPU-minutes.", "A calculation may also rest on runs that weren't added for it."]}}